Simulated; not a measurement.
{"material": "amorphous SiO₂/largely crystalline HfO₂ with an oxide layer of 75% Eu and 25% U", "family": "dipole layers between amorphous silica and largely crystalline hafnia", "design": {"dopant": "Eu", "codopant": "U", "share": 25}, "added_cations_1e14_per_cm2": {"Eu": 5.44, "U": 1.81}, "method": "Learned potentials made this structure. NEP89 quenched the two films, and PET-MAD relaxed them, and then, with every mass set to 25 u, melted the middle of the stack at 5000 K, held it at 3200 K for 4.5 ps, cooled it to 1400 K in 9 ps and then to 100 K, and relaxed it. r²SCAN in VASP at 420 eV (PAW, Γ point, dipole correction) then relaxed it for up to 12 steps, towards 0.12 eV/Å. Atoms tagged 0 stayed where the potentials put them, and those tagged 2 moved as one body. A threshold shift is the vacuum step of a blank, which is the same stack with a layer of HfO₂, less this stack's. The learned potential is poor for open 4f shells, so it melted Y in place of Eu, and only the DFT relaxation tells the two apart. There Eu is trivalent, with its 4f electrons held in the core, so their levels are left out of the gap. Our DFT code has no PAW file of Eu, Gd or Yb with 4f in the core, so VASP calculated these cells. The undoped ones are our DFT code's.", "check_against_measurements": "This method missed its check: for six elements, differences between mean shifts were 0.32 V off, where 0.25 was allowed and predicting no change gives 0.44. That supports a large change's direction, and not its size. The other quantities are unchecked. No measured shift was compared for Eu. No measured shift was compared for U.", "limits": "There is no silicon channel, gate metal or fixed charge, and the layer was put at the interface by hand. The potentials have no explicit long-range electrostatics. PET-MAD's energies favour large dipoles more than r²SCAN's do, so it probably exaggerates differences between layers. The slab's free faces can set its gap. The melt's height is fixed by an assumed volume for each oxide, which the added thickness mostly repeats.", "note": "This is one small glass. Its step scatters from glass to glass by 0.6 to 1.2 V, depending on the layer, so only the mean of many is a prediction. A state's shares are of its weight inside VASP's PAW spheres, and another division would give other shares.", "zero_of_the_shifts": "The blank only adds HfO₂ to HfO₂, which should shift nothing, yet its vacuum step lies 0.26 ± 0.05 V from that of the stack with no layer, for an unknown cause. So the zero of these shifts is unsure by about that much, and those from the blank were mostly more negative than the measured ones.", "threshold_shift_of_all_cells_V": {"mean": -0.337, "standard_error": 0.071, "cells": 123, "mean_from_the_stack_with_no_layer": -0.099}, "r2SCAN": {"vacuum_step_hafnia_less_silica_eV": -1.107, "slab_gap_eV": 1.901, "highest_filled_state_shares": {"Si": 0.0, "O": 0.86, "Hf": 0.08, "Eu": 0.03, "U": 0.03}, "lowest_empty_state_shares": {"Si": 0.0, "O": 0.01, "Hf": 0.0, "Eu": 0.0, "U": 0.99}, "threshold_shift_V": -0.433, "largest_force_left_eV_per_angstrom": 0.083, "dopants": {"Eu": {"effective_coordination_number": 5.14, "oxygen_bond_angstrom": 2.293, "share_of_its_oxygens_on_Si": 0.55, "share_of_its_oxygens_on_Hf": 0.48}, "U": {"effective_coordination_number": 4.46, "oxygen_bond_angstrom": 2.025, "share_of_its_oxygens_on_Si": 0.3, "share_of_its_oxygens_on_Hf": 0.5}}, "Si_O_Si_bridges": 40, "oxygens_on_one_Si": 16, "O_O_bonds": 0}, "structure_from_the_learned_potentials": {"cell_angstrom": [10.5, 10.5, 30.0], "elements": "Si O Si O O O O Si Si Si O Si Si O O O O O Si O O O Si Si O O Si O O Si Si O Si O O O O O Si O O Si O O O O O Si Si O O O O Si Si O O O O O O Si Si O O O O Si O Si O O O Hf Hf O Hf Hf O Hf Hf O O O O O O O O O Hf Hf Hf O O O O O O O Hf Hf Hf Hf O O O O Hf O O O Hf O O Hf O O O O O Hf O O O O O Hf O O O O Hf O Hf Hf Hf Hf O O O O O Hf O Eu O Eu O O Eu O U O Eu O Eu O O O O O O Eu O O U", "tags": "11111001000011011001110101010110000100111000010100101100000111001011101122211121121121111122211112121112121211111212221211212212111211111211122111111111111111111111111", "positions_angstrom": [[7.401, 5.767, 9.92], [9.556, 8.818, 14.2], [1.569, 4.279, 10.625], [4.272, 0.576, 11.368], [7.205, 0.091, 9.883], [4.228, 0.771, 6.079], [3.615, 0.023, 8.433], [10.282, 6.729, 10.172], [8.544, 1.323, 6.195], [1.654, 8.799, 6.699], [7.317, 7.693, 6.176], [6.32, 3.353, 6.231], [5.877, 4.73, 16.378], [7.536, 4.148, 9.66], [10.498, 6.438, 8.62], [6.016, 8.692, 11.553], [8.783, 6.358, 10.54], [3.289, 8.769, 6.53], [4.272, 9.977, 7.048], [6.326, 6.153, 11.077], [0.23, 10.428, 12.389], [10.05, 6.506, 15.84], [1.027, 1.058, 5.91], [6.154, 3.418, 9.169], [3.034, 5.487, 8.096], [5.762, 2.357, 10.282], [7.544, 6.204, 6.819], [0.245, 8.194, 10.77], [8.376, 9.32, 8.059], [5.466, 1.587, 11.644], [7.099, 9.843, 11.335], [3.107, 3.1, 7.205], [0.102, 6.146, 7.04], [7.594, 2.522, 5.646], [7.888, 10.376, 5.779], [8.534, 9.207, 11.664], [9.104, 5.886, 6.512], [1.35, 9.315, 8.241], [2.684, 0.386, 11.721], [9.844, 0.092, 9.894], [0.878, 5.784, 10.932], [2.081, 4.222, 7.74], [1.308, 1.248, 7.516], [0.946, 4.78, 6.733], [2.177, 1.953, 5.132], [1.043, 3.262, 11.677], [8.712, 1.345, 7.839], [5.975, 7.212, 12.304], [7.343, 9.203, 6.779], [6.665, 4.953, 6.238], [6.735, 0.669, 12.251], [1.139, 9.95, 5.652], [2.534, 9.575, 15.358], [3.878, 5.589, 9.483], [8.544, 0.18, 8.963], [5.803, 9.532, 7.171], [6.145, 2.661, 7.709], [0.892, 7.412, 6.391], [7.179, 6.339, 8.398], [9.585, 4.535, 18.275], [1.322, 3.762, 9.109], [10.024, 9.644, 11.204], [2.012, 0.276, 8.627], [4.918, 3.121, 5.394], [3.132, 4.742, 10.721], [10.025, 1.533, 5.55], [1.932, 0.598, 10.236], [0.856, 5.983, 14.958], [5.163, 4.685, 9.121], [3.613, 2.255, 5.905], [3.873, 7.088, 9.994], [4.453, 7.031, 12.936], [2.066, 9.658, 23.019], [9.072, 7.987, 24.149], [0.333, 5.55, 22.541], [0.325, 6.382, 20.593], [9.043, 2.659, 21.944], [0.317, 0.34, 19.886], [9.082, 4.56, 23.047], [3.892, 0.263, 19.693], [5.59, 7.829, 20.34], [7.323, 6.742, 24.277], [2.457, 1.437, 12.955], [7.448, 1.139, 21.749], [5.57, 1.594, 23.724], [1.892, 1.997, 19.954], [3.787, 8.928, 20.596], [5.519, 1.545, 20.115], [5.164, 8.499, 16.034], [3.911, 0.389, 17.642], [3.813, 0.259, 23.556], [7.314, 0.258, 23.568], [5.57, 7.995, 24.143], [1.916, 6.065, 16.207], [3.854, 3.622, 21.48], [9.268, 2.017, 19.978], [1.51, 7.13, 13.918], [3.825, 9.181, 24.859], [7.34, 8.922, 20.701], [9.073, 1.59, 23.74], [8.99, 0.242, 17.028], [0.55, 2.7, 13.512], [5.729, 10.132, 16.879], [3.833, 5.553, 22.539], [3.728, 6.268, 20.58], [2.072, 1.594, 23.721], [7.43, 6.323, 20.629], [2.061, 7.088, 22.343], [7.231, 0.329, 19.81], [3.645, 1.052, 21.712], [7.206, 0.894, 17.904], [9.187, 7.132, 18.528], [2.125, 2.638, 21.926], [5.583, 4.567, 23.036], [5.628, 9.658, 19.045], [0.312, 0.256, 23.566], [5.563, 7.087, 22.337], [3.822, 6.74, 24.28], [2.755, 2.172, 16.199], [0.318, 9.176, 24.868], [9.11, 9.971, 19.174], [9.127, 7.888, 20.379], [7.312, 9.18, 24.868], [0.779, 1.043, 14.903], [2.082, 4.564, 23.038], [0.323, 6.736, 24.286], [7.309, 3.66, 21.421], [7.338, 5.551, 22.539], [0.326, 3.692, 21.291], [0.366, 8.974, 20.766], [0.242, 9.668, 16.568], [5.572, 9.66, 23.007], [1.923, 0.464, 16.957], [1.963, 10.078, 18.97], [0.343, 3.231, 19.115], [0.407, 6.135, 17.826], [5.58, 2.637, 21.899], [2.069, 7.99, 24.148], [5.701, 4.22, 17.937], [0.296, 1.454, 17.935], [0.318, 1.129, 21.786], [9.075, 7.084, 22.341], [9.066, 9.654, 23.022], [2.037, 7.798, 20.408], [5.977, 3.549, 15.282], [2.621, 7.314, 11.722], [6.995, 7.119, 13.525], [7.988, 7.463, 15.357], [3.13, 3.892, 14.052], [9.194, 2.629, 13.14], [7.416, 2.171, 14.121], [8.619, 1.464, 15.638], [4.009, 2.416, 14.629], [5.254, 0.939, 15.222], [7.511, 5.409, 18.637], [5.345, 2.602, 12.879], [3.756, 5.513, 18.373], [2.03, 7.183, 18.54], [4.518, 5.594, 16.17], [7.674, 9.332, 16.437], [7.222, 5.657, 16.406], [2.532, 9.362, 12.285], [5.612, 6.802, 18.718], [3.714, 7.299, 15.105], [1.683, 4.553, 18.481], [0.552, 4.542, 14.324], [0.776, 9.528, 14.384]]}, "structure_after_r2SCAN": {"cell_angstrom": [10.5, 10.5, 30.0], "elements": "Si O Si O O O O Si Si Si O Si Si O O O O O Si O O O Si Si O O Si O O Si Si O Si O O O O O Si O O Si O O O O O Si Si O O O O Si Si O O O O O O Si Si O O O O Si O Si O O O Hf Hf O Hf Hf O Hf Hf O O O O O O O O O Hf Hf Hf O O O O O O O Hf Hf Hf Hf O O O O Hf O O O Hf O O Hf O O O O O Hf O O O O O Hf O O O O Hf O Hf Hf Hf Hf O O O O O Hf O Eu O Eu O O Eu O U O Eu O Eu O O O O O O Eu O O U", "tags": "11111001000011011001110101010110000100111000010100101100000111001011101122211121121121111122211112121112121211111212221211212212111211111211122111111111111111111111111", "positions_angstrom": [[7.398, 5.748, 9.909], [9.665, 8.664, 14.165], [1.588, 4.272, 10.615], [4.297, 0.505, 11.312], [7.195, 0.069, 9.866], [4.228, 0.771, 6.079], [3.615, 0.023, 8.433], [10.265, 6.708, 10.173], [8.544, 1.323, 6.195], [1.654, 8.799, 6.699], [7.317, 7.693, 6.176], [6.32, 3.353, 6.231], [5.951, 4.631, 16.31], [7.548, 4.131, 9.644], [10.498, 6.438, 8.62], [6.02, 8.655, 11.557], [8.764, 6.354, 10.537], [3.289, 8.769, 6.53], [4.272, 9.977, 7.048], [6.322, 6.108, 11.069], [0.218, 10.404, 12.395], [10.13, 6.443, 15.89], [1.027, 1.058, 5.91], [6.161, 3.408, 9.163], [3.034, 5.487, 8.096], [5.759, 2.335, 10.257], [7.544, 6.204, 6.819], [0.225, 8.174, 10.767], [8.376, 9.32, 8.059], [5.456, 1.55, 11.602], [7.085, 9.814, 11.314], [3.107, 3.1, 7.205], [0.102, 6.146, 7.04], [7.594, 2.522, 5.646], [7.888, 10.376, 5.779], [8.519, 9.199, 11.67], [9.104, 5.886, 6.512], [1.35, 9.315, 8.241], [2.714, 0.348, 11.683], [9.836, 0.081, 9.903], [0.832, 5.737, 10.936], [2.081, 4.222, 7.74], [1.308, 1.248, 7.516], [0.946, 4.78, 6.733], [2.177, 1.953, 5.132], [1.174, 3.219, 11.674], [8.712, 1.345, 7.839], [6.001, 7.17, 12.294], [7.343, 9.203, 6.779], [6.665, 4.953, 6.238], [6.73, 0.649, 12.221], [1.139, 9.95, 5.652], [2.637, 9.542, 15.39], [3.911, 5.611, 9.452], [8.544, 0.18, 8.963], [5.803, 9.532, 7.171], [6.145, 2.661, 7.709], [0.892, 7.412, 6.391], [7.179, 6.339, 8.398], [9.722, 4.412, 18.234], [1.336, 3.749, 9.106], [10.008, 9.617, 11.206], [2.012, 0.276, 8.627], [4.918, 3.121, 5.394], [3.131, 4.813, 10.705], [10.025, 1.533, 5.55], [1.929, 0.595, 10.233], [0.916, 5.955, 14.975], [5.168, 4.669, 9.114], [3.613, 2.255, 5.905], [3.939, 7.119, 9.928], [4.478, 6.981, 12.901], [2.195, 9.57, 22.924], [9.201, 7.899, 24.055], [0.462, 5.462, 22.446], [0.447, 6.286, 20.506], [9.172, 2.578, 21.872], [0.429, 0.239, 19.829], [9.21, 4.473, 22.952], [4.027, 0.192, 19.639], [5.722, 7.752, 20.261], [7.451, 6.654, 24.182], [2.521, 1.376, 12.936], [7.567, 1.08, 21.679], [5.699, 1.507, 23.629], [2.021, 1.893, 19.89], [3.91, 8.855, 20.508], [5.644, 1.474, 20.053], [5.383, 8.437, 16.024], [4.043, 0.328, 17.612], [3.942, 0.172, 23.462], [7.443, 0.171, 23.473], [5.698, 7.908, 24.048], [2.006, 5.943, 16.198], [3.983, 3.539, 21.399], [9.389, 1.93, 19.918], [1.546, 7.139, 13.959], [3.953, 9.094, 24.765], [7.467, 8.856, 20.636], [9.201, 1.503, 23.645], [9.095, 0.281, 17.001], [0.687, 2.711, 13.507], [5.865, 10.107, 16.847], [3.961, 5.466, 22.445], [3.846, 6.211, 20.51], [2.2, 1.507, 23.627], [7.549, 6.272, 20.574], [2.19, 7.0, 22.248], [7.357, 0.26, 19.761], [3.78, 0.981, 21.639], [7.31, 0.882, 17.876], [9.274, 7.026, 18.489], [2.257, 2.555, 21.854], [5.712, 4.48, 22.942], [5.766, 9.598, 18.989], [0.44, 0.169, 23.472], [5.692, 6.999, 22.242], [3.951, 6.652, 24.185], [2.851, 2.066, 16.192], [0.447, 9.089, 24.773], [9.219, 9.917, 19.097], [9.229, 7.801, 20.311], [7.44, 9.092, 24.773], [0.85, 1.001, 14.835], [2.21, 4.477, 22.943], [0.452, 6.648, 24.191], [7.439, 3.593, 21.303], [7.466, 5.464, 22.444], [0.455, 3.599, 21.224], [0.476, 8.882, 20.684], [0.301, 9.628, 16.452], [5.7, 9.572, 22.913], [2.062, 0.346, 16.94], [2.082, 9.996, 18.912], [0.476, 3.119, 19.063], [0.49, 6.037, 17.833], [5.709, 2.558, 21.824], [2.197, 7.902, 24.053], [5.732, 4.065, 17.84], [0.413, 1.35, 17.881], [0.439, 1.044, 21.706], [9.204, 6.996, 22.247], [9.195, 9.566, 22.927], [2.165, 7.733, 20.344], [5.979, 3.476, 15.183], [2.628, 7.263, 11.672], [7.02, 7.063, 13.511], [8.012, 7.413, 15.402], [3.05, 3.72, 14.095], [9.353, 2.611, 13.073], [7.534, 2.157, 14.047], [8.742, 1.553, 15.652], [4.065, 2.277, 14.595], [5.358, 0.844, 15.166], [7.604, 5.153, 18.648], [5.292, 2.572, 12.827], [3.831, 5.407, 18.296], [2.103, 7.126, 18.489], [4.645, 5.562, 16.089], [7.797, 9.406, 16.35], [7.338, 5.476, 16.377], [2.522, 9.341, 12.27], [5.759, 6.711, 18.665], [3.801, 7.313, 15.09], [1.772, 4.468, 18.481], [0.58, 4.558, 14.267], [0.832, 9.518, 14.329]]}, "run_times": ["melt and quench of 2 cells with the learned potential PET-MAD, 64 runs (167 atoms): 3,577 to 6,317 s each on 4 vCPUs (AMD EPYC, Intel Xeon).", "r²SCAN relaxation in VASP, 128 runs (167 atoms): 1,064 to 16,756 s each on 16 vCPUs (AMD EPYC, Intel Xeon).", "HSE06 single point in VASP, 4 runs (167 atoms): 1,799 to 2,546 s each on 16 vCPUs (AMD EPYC)."]}